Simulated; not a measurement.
{"material": "amorphous N₄₃Si₃₁H₂₆ at 2.112 g/cm³", "nominal_atomic_percent": {"H": 26.0, "N": 43.0, "Si": 31.0}, "how_its_cells_were_made": "Learned potentials (NEPs) cooled 6 melts of about 120 atoms (starting temperature 4000 K) at 8.8 K/ps, at the stated density. Of several coolings of each, the amorphous one of lowest energy was annealed by the learned potential PET-MAD. The amorphous ones were 3 from NEP89 and 3 from the NEP fitted to PBEsol. VASP, in r²SCAN+rVV10 without spin, then relaxed each glass's atoms at 0 K. Springs hindered gas molecules from forming while it was hot. The density is an input. So fast a quench leaves far more dangling bonds than a real film has, and the composition may really crystallise or unmix.", "cell": "Number 1 of 6. One cell's values scatter about the glass's.", "atoms_in_the_cell": {"H": 31, "N": 51, "Si": 37}, "structure": {"method": "A learned potential's quench, last relaxed in r²SCAN+rVV10 by our DFT code.", "cubic_cell_side_angstrom": 11.196, "positions_angstrom": {"H": [[5.08, 8.4, 5.12], [10.31, 4.06, 2.32], [5.2, 0.45, 5.64], [8.72, 5.53, 3.8], [2.02, 4.65, 6.11], [7.0, 0.06, 9.24], [5.74, 3.32, 7.65], [7.27, 7.19, 0.26], [5.54, 3.19, 4.21], [4.05, 2.67, 10.67], [2.58, 2.43, 7.72], [3.78, 7.38, 6.95], [8.7, 3.66, 7.04], [3.71, 0.41, 2.01], [8.17, 4.77, 1.2], [2.04, 1.61, 0.72], [1.2, 7.08, 6.81], [7.22, 8.2, 8.83], [0.94, 4.36, 10.4], [9.66, 7.52, 10.44], [0.92, 7.23, 9.93], [4.4, 5.96, 3.93], [6.87, 6.27, 6.0], [11.1, 6.58, 4.55], [4.76, 10.68, 10.77], [3.67, 10.91, 4.44], [2.9, 7.66, 2.85], [6.24, 7.23, 2.99], [10.32, 5.21, 7.68], [10.83, 8.58, 2.77], [8.01, 4.47, 8.95]], "N": [[4.68, 9.78, 0.05], [6.35, 9.74, 2.39], [0.06, 4.1, 2.69], [2.33, 2.15, 6.78], [6.88, 1.32, 1.39], [5.0, 6.6, 9.12], [8.91, 1.36, 5.43], [7.87, 6.34, 6.17], [7.75, 10.04, 0.36], [7.98, 10.28, 6.9], [1.01, 10.78, 9.42], [9.68, 2.14, 0.93], [6.34, 7.58, 0.32], [8.17, 8.0, 8.52], [10.51, 1.89, 9.59], [10.82, 0.61, 7.15], [4.01, 1.34, 2.29], [7.67, 2.45, 10.09], [0.67, 3.94, 0.08], [10.06, 6.21, 7.75], [3.08, 8.79, 9.11], [9.49, 10.36, 9.32], [10.47, 10.19, 4.83], [1.01, 6.58, 1.23], [1.13, 1.2, 0.51], [5.42, 3.45, 8.61], [2.79, 5.06, 2.12], [1.68, 9.21, 0.35], [5.48, 9.18, 7.8], [6.06, 0.46, 9.11], [7.57, 3.98, 1.39], [3.5, 0.11, 7.98], [4.54, 3.35, 4.05], [9.45, 3.22, 7.59], [3.42, 0.6, 4.89], [11.18, 3.01, 5.41], [5.47, 5.0, 10.97], [10.49, 8.93, 7.23], [6.06, 8.66, 5.08], [2.04, 2.81, 4.05], [7.48, 5.32, 8.8], [1.71, 10.24, 6.68], [4.78, 1.98, 10.83], [10.05, 8.17, 11.12], [10.89, 1.25, 3.27], [5.78, 0.04, 6.35], [8.87, 11.14, 2.77], [10.45, 7.21, 5.04], [10.52, 10.68, 0.65], [8.43, 8.19, 3.92], [3.62, 7.29, 0.35]], "Si": [[6.23, 9.23, 0.68], [0.91, 10.74, 11.16], [5.84, 4.28, 1.32], [6.47, 9.64, 6.42], [0.01, 10.3, 6.4], [10.95, 7.34, 6.85], [5.83, 5.02, 9.25], [2.25, 10.15, 8.39], [2.72, 0.51, 6.47], [0.55, 7.78, 0.06], [7.65, 0.99, 6.78], [10.72, 0.36, 8.86], [8.84, 2.02, 8.78], [0.37, 2.74, 3.72], [5.99, 2.11, 9.61], [3.25, 8.84, 10.87], [5.11, 10.89, 7.95], [10.06, 8.76, 4.01], [9.35, 9.77, 10.94], [10.15, 0.72, 1.81], [8.35, 6.44, 7.85], [8.02, 2.47, 0.62], [11.11, 2.37, 11.1], [8.99, 9.42, 7.99], [3.51, 1.99, 3.81], [9.66, 0.43, 4.23], [1.67, 3.27, 5.7], [4.36, 7.93, 8.21], [8.73, 6.68, 4.74], [4.29, 4.77, 3.03], [10.13, 2.09, 6.41], [7.47, 10.96, 1.85], [1.11, 4.83, 1.52], [2.67, 6.76, 1.7], [6.77, 8.51, 3.52], [5.27, 2.02, 1.3], [5.05, 6.65, 10.88]]}}, "density": {"method": "It's an input.", "g_per_cm3": 2.11}, "pressure": {"method": "The static pressure at that density, in r²SCAN+rVV10 by our DFT code.", "known_error": "It was within 1.5 GPa of VASP's in 19 films. It depends on the quench, and isn't a prediction of a deposited film's stress.", "gpa": -1.1}, "thermal_conductivity": {"method": "Calculated by the harmonic theory of Allen and Feldman, in r²SCAN+rVV10 without spin, by our plane-wave PAW DFT code. That relaxed the cell's atoms again at its volume, to 0.003 eV/Å, and found its force constants by perturbation theory, at 500 eV and the k-point (¼, ¼, ¼). They were interpolated to 4×4×4 wavevectors, with the long-ranged forces of the Born charges. A mode's diffusivity sums its couplings to the others by the heat flux, and we gave that sum's delta function a Gaussian's standard deviation of 1.8 meV, which is four spacings of the lower half of the modes. The modes have Bose–Einstein statistics, and the structure is frozen at every temperature. Anharmonicity, the long free paths of sound waves, any electrons' heat and a film's interfaces are left out.", "known_error": "It failed its check, and can read far too low. For 17 films of silicon nitride, silicon and carbon at room temperature, it gave a median 0.7 of the measured value, and 0.4 to 1.0 for eight in ten. It told them apart no better than one constant does. Hydrogenated silicon came out at a third of the measured value, and a bulk diamond-like carbon at under a tenth. Three carbon films read 0.8 to 1.5 at room temperature, and 0.4 to 0.9 at 100 K.", "at_300_k_w_per_m_k": 0.741, "along_x_y_and_z_at_300_k_w_per_m_k": [0.756, 0.675, 0.791], "by_temperature_w_per_m_k": {"100 K": 0.314, "150 K": 0.467, "200 K": 0.583, "250 K": 0.672, "300 K": 0.741, "400 K": 0.837, "500 K": 0.897, "600 K": 0.935}}, "dielectric_response": {"method": "Perturbation theory in r²SCAN+rVV10 by our DFT code, on a shifted 2×2×2 mesh, with the ions' part from the harmonic modes at Γ. One soft mode can dominate that part in a cell.", "known_error": "These weren't checked against measurements, and defect levels in a quenched cell's gap can inflate them. In 16 cells the electronic constant was a median 7% above that of a method in VASP, and the static one 11%.", "electronic_dielectric_constant": 3.39, "static_dielectric_constant": 6.47, "mean_born_charges_e": {"H": 0.1, "N": -2.09, "Si": 2.8}}, "run_times": ["r²SCAN+rVV10 relaxation, perturbation theory with a field and Allen–Feldman sums in our DFT code (119 atoms): 774 s on 16 vCPUs (AMD EPYC)."]}